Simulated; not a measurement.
{"formula": "Sm2Tc2O7", "space_group": "Fd-3m", "property": "lattice thermal conductivity", "of": {"temperature_K": 600}, "method": {"name": "the phonons' Boltzmann equation with three-phonon, four-phonon and isotope scattering but none by spins, and wave-like tunnelling between branches, on forces from r²SCAN", "program": "Our DFT code, phono3py 4.13 and FourPhonon 1.3, with our own scripts for the force constants", "known_error": "In our test of r²SCAN near 300 K on 7 crystals with such strongly damped phonons, it was typically a factor of 1.4 from the measured value, and mostly too low. None of those was a metal or a magnet, or held hydrogen."}, "notes": ["The crystal is taken as perfectly ordered, and any mixing of its elements on one kind of site, as in a solid solution, would usually lower the conductivity, and greatly if their masses differ widely.", "The conductivity is a mean over directions, for the perfect lattice as it is at 0 K, whether or not that survives to this temperature.", "The force constants were fitted to the forces in 18 randomly displaced supercells, with Born charges found by perturbation theory in our DFT code with PBEsol+U, on the crystal as relaxed in that, with a U of 3.5 eV on Tc.", "The strongest bonds set the cubic forces' share, which says little of a loosely held atom.", "The carriers' medians are weighted by the heat that each mode carries, and that of the free path needn't be the product of the other two. These medians follow whichever modes still carry the heat, so more scattering can raise them.", "Branches are counted from the lowest at each wavevector.", "The phonons' mesh has 343 wavevectors, and a listed mode's share of the heat is that of all its equivalent wavevectors together. The modes nearest Γ also stand for the longer waves that the mesh misses, so their shares, and those of the lowest frequencies, depend on the mesh. The four-phonon rates are sampled at random, so the lifetime and share of a mode that is scattered mostly that way can be far off.", "Tunnelling between branches is in the conductivity, and is left out of the shares of the heat and of the medians.", "The 4f levels of Sm, which scatter phonons and hold heat in a real crystal, are left out.", "The heat capacity and the diffusivity too are the vibrations' alone.", "Tc is taken as one isotope, and the defects that radioactive decay leaves in a real crystal, which lower its conductivity, are left out.", "Wavevectors q are in the reciprocal axes of the conventional cell.", "Our tests of these vibrations against measurement had no crystal with a partly filled 4f shell in the core.", "The remaining notes are on the crystal's structure and ground state.", "Sm is calculated as trivalent, with its 4f electrons held in the core, so their moment and levels are left out. Its PAW file is pslibrary's, regenerated with an added f projector that was set by agreement with VASP.", "Sm's empty 4f level may really lie below the conduction band, and narrow the gap.", "r²SCAN can choose the wrong magnetic order, or give one to a crystal that really has none."], "caution": "Some of these results are doubtful; see the notes after them.", "values": {"conductivity_W_per_m_K": 2.2, "isotopically_pure_conductivity_W_per_m_K": 2.2, "conductivity_in_100_nm_grains_W_per_m_K": 1.8, "frequency_below_which_heat_is_carried_in_100_nm_grains_cm-1": {"50%": 62, "90%": 262}, "percent_of_heat_by_the_lowest_three_branches_in_100_nm_grains": 47, "lattice_thermal_diffusivity_mm2_per_s": 0.72, "isochoric_heat_capacity_MJ_per_m3_K": 3.06, "heat_carriers": {"median_free_path_nm": 20, "median_speed_km_per_s": 3.2, "median_lifetime_ps": 5.5, "percent_of_heat_capacity_that_carries_half_the_heat": 0.27}, "frequency_below_which_heat_is_carried_cm-1": {"50%": 59, "90%": 212}, "percent_of_heat_by_frequency_cm-1": {"0 to 50": 36, "50 to 100": 42, "100 to 150": 6, "150 to 200": 6, "200 to 250": 3, "250 to 300": 2, "300 to 350": 1, "over 350": 5}, "percent_of_heat_by_branch": {"1": 26, "2": 20, "3": 6, "4": 1, "5": 1, "6": 18, "7 to 66": 27}, "modes_that_carry_the_most_heat": [{"branch": 6, "at": "q = (2/7, 0, 0)", "equivalent_wavevectors": 6, "frequency_cm-1": 59, "speed_km_per_s": 6.1, "lifetime_ps": 11, "percent_of_heat": 11.6}, {"branch": 2, "at": "q = (1/7, 1/7, 1/7)", "equivalent_wavevectors": 8, "frequency_cm-1": 28, "speed_km_per_s": 3.3, "lifetime_ps": 27, "percent_of_heat": 11.4}, {"branch": 1, "at": "q = (1/7, 1/7, 1/7)", "equivalent_wavevectors": 8, "frequency_cm-1": 28, "speed_km_per_s": 3.3, "lifetime_ps": 27, "percent_of_heat": 11.4}, {"branch": 6, "at": "q = (2/7, 2/7, 0)", "equivalent_wavevectors": 12, "frequency_cm-1": 84, "speed_km_per_s": 5.7, "lifetime_ps": 4.2, "percent_of_heat": 6.1}, {"branch": 1, "at": "q = (2/7, 2/7, 0)", "equivalent_wavevectors": 12, "frequency_cm-1": 42, "speed_km_per_s": 2.8, "lifetime_ps": 16, "percent_of_heat": 5.8}, {"branch": 1, "at": "q = (3/7, 1/7, 1/7)", "equivalent_wavevectors": 24, "frequency_cm-1": 51, "speed_km_per_s": 2.9, "lifetime_ps": 6.4, "percent_of_heat": 4.4}, {"branch": 3, "at": "q = (1/7, 1/7, 1/7)", "equivalent_wavevectors": 8, "frequency_cm-1": 54, "speed_km_per_s": 6.5, "lifetime_ps": 2.5, "percent_of_heat": 4.2}, {"branch": 7, "at": "q = (3/7, 1/7, 1/7)", "equivalent_wavevectors": 24, "frequency_cm-1": 95, "speed_km_per_s": 5.0, "lifetime_ps": 2.0, "percent_of_heat": 4.2}], "heat_capacity_weighted_anharmonic_linewidth_percent_of_frequency": 7.2, "cubic_forces_at_classical_thermal_displacements_percent_of_harmonic": 20, "four_phonon_percent_of_heat_carrying_phonons_scattering": 18, "tunnelling_percent_of_conductivity": 27}, "structure": {"origin_choice": 2, "cell": {"a": 10.357}, "sites": [["Sm", "16c", 0, 0, 0], ["Tc", "16d", 0.5, 0.5, 0.5], ["O", "8a", 0.125, 0.125, 0.125], ["O", "48f", 0.4174, 0.125, 0.125]], "relaxed_in": "r²SCAN", "starting_structure": "a calculated one from the Materials Project"}, "ground_state": {"method": "r²SCAN", "program": "our DFT code", "energy_above_hull_meV_per_atom": 0, "magnetic_order_without_4f_moments": "antiferromagnetic"}, "notes_on_the_results": {"notes": ["The forces are those of the antiferromagnetic state that was calculated, at 0 K. Its spins then have less symmetry than the crystal, so the fit averages the force constants over their domains, and misses the harmonic forces by 5.8%. Heat that the spins carry is left out, and so is their scattering of phonons. That scattering would lower the lattice's part, above all where the spins are disordered. In our test at 300 K, MnF₂, MnO and MnTe, and NiO and Fe₂O₃ with a U, came out at 0.7 to 1.4 times their measured conductivities, but Cr₂O₃ at 3.4 times.", "The conductivity would be 23% higher without four-phonon scattering, and unchanged in the relaxation-time approximation.", "Our own correction for the longest sound waves, which phono3py's mesh samples poorly, gives 15% of the conductivity.", "The grains' walls are taken to scatter every phonon. The conductivity in grains includes 0.59 W/(m K) of tunnelling, which was calculated again with the walls' scattering added to the modes' widths.", "Tunnelling isn't calculated again for the mean values without four-phonon scattering and with one isotope of each element, but is held at 0.60 W/(m K).", "By the fitted force constants, the lowest optical mode at Γ is 54 cm⁻¹, with 99% of its kinetic energy on Sm; and the lowest mode of the waves that double the cell, at L, is 59 cm⁻¹, moving the atoms mostly across the wavevector, with 100% of its kinetic energy on Sm. A mode can be low because its atoms are heavy, so these shares needn't show which atom is held most loosely.", "At 600 K its phonons are strongly damped. Heat then also shifts their frequencies, which is left out, and can change the value by a third or more.", "A separate calculation of its harmonic spectrum, by frozen waves, found no imaginary mode at its own wavevectors.", "The remaining notes are on the crystal's structure and ground state.", "In its magnetic order, a distortion shifts atoms by up to 0.02 Å, which is averaged out in the structure that is given.", "Without a U, the gap in r²SCAN of a compound with moments on an open d shell can be several times too narrow."]}, "run_times": {"this_property": ["Drawing of randomly displaced supercells: 1 s on 4 vCPUs (AMD EPYC).", "Our DFT code, r²SCAN single point, 4 runs (spin-polarised): from 50 s (132 atoms, 4 k-points) to 4.4 min (220 atoms, 6 k-points) on 16 vCPUs (AMD EPYC), summing to 10 min.", "Our DFT code, r²SCAN single point, 18 runs (spin-polarised): from 68 s (132 atoms, 6 k-points) to 7.6 min (220 atoms, 12 k-points) on 16 vCPUs (AMD EPYC), summing to 47 min.", "Our DFT code, PBEsol+U single point (44 atoms, 36 k-points, spin-polarised): 75 s on 4 vCPUs (AMD EPYC).", "Our DFT code, PBEsol+U single point (44 atoms, 72 k-points, spin-polarised): 50 s on 16 vCPUs (AMD EPYC).", "Our DFT code, PBEsol+U relaxation (44 atoms, 36 k-points, spin-polarised, 8 steps): 2.5 min on 16 vCPUs (AMD EPYC).", "Our DFT code, PBEsol+U single point with band energies, 2 runs (44 atoms, 72 k-points, spin-polarised): 75 s (bands at 6 k-points) and 2.4 min (bands at 29 k-points) on 16 vCPUs (AMD EPYC).", "Our DFT code, PBEsol+U DFPT permittivity and Born charges with their ground state (44 atoms, 36 k-points, 144-point k-mesh for the field's response in a reduced basis, spin-polarised): 8.0 min on 32 vCPUs (AMD EPYC).", "phono3py and FourPhonon, phonon Boltzmann transport with three-phonon scattering and randomly sampled four-phonon processes, after a fit of force constants to given forces (22 atoms, 343 three-phonon q-points): 99 s on 16 vCPUs (AMD EPYC).", "Together these used 22 vCPU-hours."]}}